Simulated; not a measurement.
{"formula": "BaLa2ZnO5", "space_group": "I4/mcm", "property": "Seebeck coefficient against doping and temperature", "of": {"carriers": "holes"}, "method": {"name": "Boltzmann equation at a constant relaxation time, on HSE06's bands with spin–orbit coupling, as our own script fitted them to its levels and r²SCAN's", "program": "The DFT code and BoltzTraP2 26.3.1"}, "notes": ["BoltzTraP2 interpolated the bands from 76 k-points that symmetry leaves distinct, and misses further points near the edges by about 2 meV.", "Each mass is that of one parabolic band with as many holes and the same conductivity or Seebeck coefficient.", "The values without an axis are for grains of all orientations side by side.", "While one sign of carrier conducts, the coefficient depends on how the relaxation time changes with energy, and not on its length. The second set of values has scattering in proportion to the density of states, which in doped crystals missed measurements by more, nearly always falling short, and sometimes had the wrong sign.", "Doping only moves the Fermi level in the static crystal's bands, which is crude at 10²¹ per cm³. Phonon drag and polarons are left out, and whether the crystal can be so doped or so heated isn't calculated.", "The remaining notes are on the crystal's structure and ground state.", "The gap in r²SCAN is typically 20 to 30% too narrow, by our tests."], "caution": "Some of these results are doubtful; see the notes after them.", "structure": {"cell": {"a": 6.905, "c": 11.588}, "sites": [["Ba", "4a", 0, 0, 0.25], ["La", "8h", 0.1747, 0.6747, 0], ["Zn", "4b", 0, 0.5, 0.25], ["O", "4c", 0, 0, 0], ["O", "16l", 0.1452, 0.6452, 0.3661]], "relaxed_in": "r²SCAN", "starting_structure": "a measured one from the Crystallography Open Database"}, "values": {"net_doping_per_cm3": [1e+18, 1e+19, 1e+20, 1e+21], "seebeck_coefficient_microvolt_per_K": {"300 K": [526, 332, 170, 71], "600 K": [666, 469, 281, 128], "900 K": [740, 542, 348, 171]}, "seebeck_coefficient_with_scattering_by_density_of_states_microvolt_per_K": {"300 K": [437, 244, 85, 26], "600 K": [559, 362, 178, 48], "900 K": [637, 439, 246, 81]}, "seebeck_coefficient_by_axis_microvolt_per_K": {"a": {"300 K": [521, 328, 167, 73], "600 K": [666, 469, 282, 129], "900 K": [741, 543, 348, 171]}, "c": {"300 K": [537, 343, 176, 67], "600 K": [668, 470, 280, 124], "900 K": [740, 542, 347, 170]}}, "conductivity_over_relaxation_time_1e18_per_ohm_m_s": {"300 K": [0.021, 0.21, 1.9, 16], "600 K": [0.017, 0.17, 1.6, 14], "900 K": [0.013, 0.13, 1.3, 11]}, "conductivity_over_relaxation_time_by_axis_1e18_per_ohm_m_s": {"a": {"300 K": [0.022, 0.22, 1.9, 17], "600 K": [0.017, 0.17, 1.7, 14], "900 K": [0.014, 0.14, 1.3, 11]}, "c": {"300 K": [0.019, 0.19, 1.8, 15], "600 K": [0.016, 0.16, 1.6, 13], "900 K": [0.012, 0.12, 1.2, 10]}}, "fermi_level_below_the_valence_band_top_eV": {"300 K": [-0.09, -0.03, 0.05, 0.19], "600 K": [-0.25, -0.13, -0.01, 0.16], "900 K": [-0.46, -0.28, -0.1, 0.11]}, "conductivity_mass_in_electron_masses": {"300 K": [1.3, 1.4, 1.5, 1.8], "600 K": [1.7, 1.7, 1.7, 2.0], "900 K": [2.1, 2.1, 2.2, 2.6]}, "seebeck_mass_in_electron_masses": {"300 K": [1.3, 1.3, 1.6, 2.4], "600 K": [1.9, 1.9, 2.0, 2.4], "900 K": [2.3, 2.3, 2.3, 2.5]}, "highest_power_factor_over_relaxation_time_1e10_W_per_m_K2_s": {"300 K": 8.4, "600 K": 23, "900 K": 32}, "doping_at_that_power_factor_per_cm3": {"300 K": 7e+20, "600 K": 9e+20, "900 K": 1e+21}, "seebeck_coefficient_at_that_power_factor_microvolt_per_K": {"300 K": 88, "600 K": 136, "900 K": 171}, "with_a_coefficient_of_at_least_100_microvolt_per_K": {"highest_power_factor_over_relaxation_time_1e10_W_per_m_K2_s": {"300 K": 8.2}, "doping_at_that_power_factor_per_cm3": {"300 K": 5e+20}, "seebeck_coefficient_at_that_power_factor_microvolt_per_K": {"300 K": 100}}, "gap_of_these_bands_eV": 4.6}, "ground_state": {"method": "r²SCAN", "program": "dft", "energy_above_hull_meV_per_atom": 0, "magnetic_order": "none"}, "notes_on_the_results": {"notes": ["The bands are r²SCAN's, corrected by a fit to HSE06's own levels at 35 k-points. Near the edges the fit misses a point that is left out of it by about 5 meV, on average.", "The bands have a gap of 4.60 eV, against a gap of 3.56 eV in r²SCAN with spin–orbit coupling. HSE06 places f bands only roughly, so these results would be unreliable if the narrow f bands of La lay near a band edge, which this calculation doesn't tell.", "Within 0.3 eV of their top, the valence bands have maxima at Γ (one valley) and at Γ (one valley, 0.10 eV lower).", "The highest power factor is sought among the dopings of 10¹⁷ to 10²¹ per cm³ that give the coefficient the carriers' own sign, and leave the Fermi level within 0.5 eV of the gap. At 900 K it is still rising at one of those limits. At 300 K its coefficient is under 100 μV/K in size, so the carriers' own conduction of heat would leave a poor thermoelectric."], "on_the_method": {"known_error": "In our only tests with gaps over 1 eV in r²SCAN, on three oxides and TiCoSb, whose gaps reach 2.2 eV, it fell short of all 14 measured coefficients, typically by a third."}}, "run_times": {"this_property": ["r²SCAN+SOC single point with band energies, 5 runs (18 atoms, 32 k-points): from 12 s (bands at 5 k-points) to 54 s (bands at 72 k-points) on 16 vCPUs (AMD EPYC), summing to 2.1 min.", "Gaussian-process model of a hybrid's correction to the bands, 3 runs: 1 to 2 s each on 4 vCPUs (AMD EPYC), summing to 5 s.", "HSE06+SOC single point with band energies, 2 runs (18 atoms, 16 k-points, light settings): 4.2 min (bands at 12 k-points) and 4.3 min (bands at 18 k-points) on 16 vCPUs (AMD EPYC).", "BoltzTraP2, band interpolation and Boltzmann transport (18 atoms, 16 bands, 76 irreducible k-points): 6 s on 4 vCPUs (AMD EPYC).", "BoltzTraP2, band interpolation and search for valleys (18 atoms, 16 bands, 76 irreducible k-points): 3 s on 4 vCPUs (AMD EPYC).", "Together these used 2.9 vCPU-hours."]}}